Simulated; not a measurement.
{"formula": "MgHPO3·6H2O", "space_group": "R3", "property": "band gap under pressure", "method": {"name": "r²SCAN+rVV10, from cells of slightly less and more volume with the shape and atoms relaxed, at 0 K", "program": "dft", "known_error": "In our tests of r²SCAN on nine mostly stiff crystals without moments, the gap's dE/d ln V was on average 1.0 eV from the measured one and its dE/dP 7 meV per GPa, though a soft crystal's error per GPa can be many times that."}, "notes": ["Its molecules, chains or layers are only weakly bound to one another, so the modulus, and any slope per GPa, is rough.", "The remaining notes are on the crystal's structure and ground state.", "In a crystal of molecules, the gap in r²SCAN+rVV10 was typically 35 to 45% narrower than by G₀W₀ in our tests."], "values": {"gap_slope_with_pressure_meV_per_GPa": 150, "gap_slope_with_log_volume_eV": -5.48, "least_direct_gap_slope_with_log_volume_eV": -5.92, "hydrostatic_bulk_modulus_GPa": 36.5}, "structure": {"cell": {"a": 8.762, "c": 8.992}, "sites": [["Mg", "3a", 0, 0, 0.0027], ["H", "3a", 0, 0, 0.3623], ["H", "9b", 0.0317, 0.4618, 0.8362], ["H", "9b", 0.0786, 0.7312, 0.5519], ["H", "9b", 0.1462, 0.3678, 0.8304], ["H", "9b", 0.1731, 0.695, 0.4209], ["P", "3a", 0, 0, 0.5182], ["O", "9b", -0.0032, 0.1957, 0.1256], ["O", "9b", 0.1423, 0.6672, 0.5277], ["O", "9b", 0.1868, 0.1325, 0.5708]], "relaxed_in": "r²SCAN+rVV10", "starting_structure": "a measured one from the Crystallography Open Database"}, "ground_state": {"method": "r²SCAN+rVV10", "program": "dft", "energy_above_hull_meV_per_atom": 7, "band_gap_eV": 6.27, "magnetic_order": "none"}, "notes_on_the_results": {"notes": ["With 2% less and more volume (steps of 0.02 in ln V), and the shape and atoms relaxed, the pressure changes by +0.76 and −0.70 GPa, which is a bulk modulus of 36.5 GPa. Each 1% of volume changes a by 0.14% and c by 0.72%.", "The r²SCAN+rVV10 gap changes by +108 meV when squeezed and by −112 meV when stretched, so dE/d ln V is −5.48 eV and dE/dP is 150.1 meV per GPa.", "The least direct gap changes by +117 meV when squeezed and by −120 meV when stretched, so its dE/d ln V is −5.92 eV and its dE/dP is 162.2 meV per GPa."]}, "run_times": {"this_property": ["r²SCAN+rVV10 relaxation in a fixed cell, 5 runs (24 atoms, 250 k-points): from 8 s (1 step) to 20 s (6 steps) on 16 vCPUs (AMD EPYC), summing to 68 s.", "r²SCAN+rVV10 single point with band energies, 3 runs (24 atoms, 54 k-points): from 4 s (bands at 39 k-points) to 7 s (bands at 47 k-points) on 16 vCPUs (AMD EPYC), summing to 18 s.", "Together these used 23 vCPU-minutes."]}}